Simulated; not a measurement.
{"title": "Selective deposition: binding and first reactions of ZrCl₄ [zirconium tetrachloride] on amorphous HfO₂ with 6.7 OH per nm²", "notation": "A star marks what is bound to the surface.", "series": [{"series": "Selective deposition: ZrCl₄ [zirconium tetrachloride] on each surface", "what_changes": "the surface"}, {"series": "Selective deposition: each precursor on amorphous HfO₂ with 6.7 OH per nm²", "what_changes": "the precursor"}], "method": {"slab": "The slab was cut from a glass that the learned potential PET-MAD-S 1.6 quenched from the melt, and that r²SCAN+rVV10 relaxed to zero stress. Its lower part is held, and carries three split water molecules. That potential placed the water, and annealed the slab, and r²SCAN+rVV10 then chose among several forms. For this record DFT relaxed all but the 49 held atoms of the slab's 105 (Hf₂₈H₁₄O₆₃), in a periodic cell of 11.05 by 10.82 Å at 92° (1.19 nm²) that is 32.5 Å high.", "dft": "Plane-wave PAW DFT, with a cutoff of 540 eV (around which the plane waves fade out), the Γ point alone, Gaussian smearing of 0.01 eV and a dipole correction. Each gas is one molecule in a box, at the same cutoff. Structures were converged on r²SCAN+rVV10's own forces, to 0.03 eV/Å unless a doubt says otherwise, by our optimiser, in which a learned potential only chooses the next point. Each energy is then a single point with a search for lower electronic states, magnetic ones included. The values in HSE06-D3(BJ), optB88-vdW, rev-vdW-DF2 and ωB97M-V are such single points on r²SCAN+rVV10's structures, and not those methods' own minima or saddles.", "search_for_poses": "Poses of the whole molecule were proposed by the learned potential PET-MAD-S 1.6.0 and another learned potential, from 208 starts and by brief heating. DFT relaxed 6 of the lowest. The bound state is the lowest that stayed whole, of those and of the reactions' own starts, and a lower one may exist.", "search_for_reactions": "The sorts of reaction were chosen by rule, from the molecule's groups and the face's sites. Each was searched with the potential PET-MAD (PET-MAD-S 1.6, learned from r²SCAN without spin), with D3(BJ) added, from many docked starts at a few sites of each kind and from the lowest poses, by climbing from half-made bonds and by driving them. A second search with a learned potential proposed further paths. DFT followed the likeliest paths of the likeliest sorts, going by their tops and by how firmly their products are held. A product is its own path's, and a lower one may lie at another site. A saddle has a negative curvature in DFT, and was followed down on both sides. No barrier was searched for between the gas, the bound state and a path's own start. A lower path, or another reaction altogether, may exist.", "warnings": "The optimiser's points go through the program's interface for dynamics, which can warn of a trajectory's energy whenever the search jumps to an unrelated structure. A real change of electronic state at a given structure shows against its single point, and is then listed as a doubt.", "states": "All of these are r²SCAN+rVV10's, unless a key names another method. An atom's number is its place in the cell, and a bonded neighbour is any atom within about 1.3 times the sum of the covalent radii, which at a saddle can be a mere contact. Energies count from the surface before the step, with any arriving gas far away. An imaginary wavenumber is from DFT's curvature along a direction that the optimiser's model gave, so its size is a lower limit. A slab's gap and edges are those of the whole thin slab at its k-points, surface states and underside included, so they aren't the material's own. Where a molecule has no bound empty level, its LUMO is a state of its box. The dipole is the whole cell's, and is positive where its positive end is on top. Lists of vibrations hold the other atoms still, and so can give a smaller imaginary one. Positions are those of the molecule and the atoms that hold it, with the vacuum along +z."}, "known_errors": ["This method's transition states missed our check against measurements: r²SCAN+rVV10 put 18 of 19, mostly of small molecules on silicon and metals, lower against the gas than experiments do, and was off by 0.38 eV on average (76% of their mean size, or 3.7 decades in a rate at 250 °C), and rev-vdW-DF2 by 0.30 eV (59%). A second check judged r²SCAN+rVV10's mean errors by pass marks that we fixed beforehand. Its measurements are mostly of small molecules, and its desorptions mostly of weakly bound ones, near 200 K. The 55 free-energy barriers to desorption from metals were 22% off, mostly too high, which passes, but is no better than guessing one value for all (rev-vdW-DF2 was 30% off, mostly too low, and misses). Without Au and Ag r²SCAN+rVV10's error is 32%, which would miss. The 31 on bare oxides and graphite were 18% off, which passes (rev-vdW-DF2 was 29% off, and misses). The 20 prefactors of desorption were 1.5 decades off, mostly too high, which only just passes, but is no better than guessing one value for all. The 16 free-energy barriers to a first reaction on metals were 26% off, mostly too low, which misses (rev-vdW-DF2 was 26% off, mostly too low, and misses). The 14 free-energy barriers to a layer's decomposition on metals were 51% off, mostly too high, which misses, and is no better than guessing one value for all (rev-vdW-DF2 was 50% off, and misses). The worst was four times too high, in a perfect layer that left its fragments no free site, and 3 more layers gave no value. The 10 chances that a precursor reacts at a collision were 4.2 decades off, too high in 8, which misses, and is no better than guessing one value for all (rev-vdW-DF2 was 4.0 decades off, too high in 8, and misses). About half of those references are our estimates from the dose that saturates a face, whereas the calculation is for its best site. The 12 chances that H₂ or CH₄ reacts at a collision with a metal were 1.6 decades off, too high in 12, which passes (rev-vdW-DF2 was 1.0 decades off, too high in 10, and passes). The 43 full layers' densities were 27% off, which misses. On metals the outcome was right for 42 of 43 molecules that react on heating, and 18 of 27 that leave whole, which misses. Another 5 of its slowest cases hadn't ended. No rate was checked for a precursor of Mo, Ru or Hf, on a native oxide, or for any precursor on a layer.", "In r²SCAN+rVV10, 39 bound states moved by 0.02 eV on average (1% of the binding), and by 0.2 eV at most. The tops of 34 fastest reactions moved by 0.11 eV (11% of the barrier): four were lower by 0.1 to 0.5 eV, and three were higher, the worst by 0.8 and 1.2 eV. Once a slower reaction's top fell by 0.5 eV, which made it the fastest. Both searches share their potentials and their rules for sites, so they can miss the same path.", "Outside the rates, energies are electronic ones, extrapolated to no smearing, with no zero-point, thermal or entropy terms and no spin–orbit coupling. They hold for this slab and coverage, and the slab's size wasn't varied for this case.", "The face is one ideal slab, without steps, defects or impurities other than any that its description names, and it carries one such molecule in each cell.", "These are calculated steps on ideal slabs, and no forecast of whether or where a film grows, even where the methods agree. A rule that we built on such steps called 22 of 50 published cases of selective deposition rightly (44%), where always saying “no selectivity” gets 25."], "doubts": ["This is one patch of 1.2 nm² of one glass, whose sites differ from each other and from other patches'.", "Some of these results are doubtful; see the notes after them."], "binding": {"value": {"quantity": "adsorption energy, which is negative where it binds. With its sign turned it's the barrier to desorption, if none lies in the way of adsorption", "eV": {"r²SCAN+rVV10": -2.75, "HSE06-D3(BJ)": -2.93, "optB88-vdW": -2.45, "rev-vdW-DF2": -2.25, "ωB97M-V": -2.85}, "agreement": "The slab's 5 methods with dispersion agree on the sign, and span 0.68 eV, or 25% of r²SCAN+rVV10's value."}, "relaxed_poses_above_the_lowest_in_r²SCAN+rVV10_eV": "0.00, 0.00, 0.00, 0.00, 0.04, 0.54 (it reacted). These are the relaxations' own energies, before any search for a lower magnetic state.", "held_by": "2 bonds between its Zr and the face's O, 2 bonds between its Cl and the face's Hf and 3 hydrogen bonds between its Cl and the face's H", "shortest_distances_Å": {"its Zr to the face's O": 1.94, "its Cl to the face's Hf": 2.62, "its Cl to the face's H": 2.07}, "its_most_stretched_bond": "Zr–Cl, by 14%", "states": {"the surface alone": {"bonded_neighbours_Å": {"O77": "H105 0.98, Hf73 2.09, Hf74 2.26", "O100": "H101 0.97, Hf71 2.00"}, "bader_charges_e": {"O77": -1.33, "O100": -1.28}, "gap_eV": {"r²SCAN+rVV10": 4.29, "HSE06-D3(BJ)": 5.31}, "band_edges_from_the_vacuum_eV": {"r²SCAN+rVV10": {"highest_filled": -5.69, "lowest_empty": -1.4}, "HSE06-D3(BJ)": {"highest_filled": -6.39, "lowest_empty": -1.07}}, "dipole_e_Å": 0.45}, "the free molecule": {"bonded_neighbours_Å": {"Zr106": "Cl107 2.32, Cl108 2.32, Cl110 2.32, Cl109 2.32"}, "bader_charges_e": {"Zr106": 2.35}, "homo_lumo_gap_eV": {"r²SCAN+rVV10": 5.3, "HSE06-D3(BJ)": 6.2}}, "the bound molecule": {"bonded_neighbours_Å": {"O77": "H105 0.97, Hf73 2.24, Hf74 2.35, Zr106 2.24", "O100": "Zr106 1.94, Hf71 2.08", "Zr106": "O100 1.94, O77 2.24, Cl108 2.37, Cl107 2.50, Cl109 2.57, Cl110 2.66"}, "bader_charges_e": {"O77": -1.32, "O100": -1.27, "Zr106": 2.52, "sum over the atoms from the gas": -0.19}, "gap_eV": {"r²SCAN+rVV10": 3.65, "HSE06-D3(BJ)": 4.72}, "dipole_e_Å": -0.34}}, "vibrations": {"method": "r²SCAN+rVV10, harmonic, with imaginary wavenumbers written as negative", "moving_atoms": "H4Cl4O3Zr", "zero_point_energy_less_the_reactants_eV": 0.09, "wavenumbers_per_cm": [3719, 3625, 3384, 3241, 1676, 917, 836, 793, 712, 701, 691, 574, 437, 427, 399, 384, 369, 359, 322, 295, 267, 248, 236, 230, 216, 208, 183, 167, 152, 144, 127, 105, 87, 68, 57, 47]}, "positions_Å": "Hf71 7.46 6.72 15.38; Hf73 7.64 10.94 15.22; Hf74 4.61 12.13 16.26; O77 5.85 10.13 16.28; O100 6.75 7.57 17.14; H105 5.35 9.59 15.65; Zr106 6.35 9.12 18.22; Cl107 4.17 8.33 19.15; Cl108 7.54 8.56 20.19; Cl109 8.22 10.82 17.77; Cl110 5.12 11.41 18.80"}, "reactions": [{"sort": "exchange of its Cl with the face's O–H", "equation": "O–H* + ZrCl₄ → O–ZrCl₃* + HCl", "reacting_bonds": {"where_the_path's_search_began": "at an OH bonded to one Hf, with the proton of a neighbour, an OH bonded to one Hf", "bonds_to_form": ["H104–Cl108", "Zr106–O100"], "bonds_to_break": ["O103–H104"], "pairs_that_the_search_drew_together": ["H101–O103"], "bonds_free_to_break_or_stay": ["Zr106–Cl108", "O100–H101"]}, "outcome": "One saddle was found on the path.", "values": [{"quantity": "barrier, from the bound molecule to the highest saddle", "eV": {"r²SCAN+rVV10": 1.08, "HSE06-D3(BJ)": 1.06, "optB88-vdW": 0.97, "rev-vdW-DF2": 0.93, "ωB97M-V": 1.19}, "agreement": "The slab's 5 methods with dispersion span 0.26 eV, or 24% of r²SCAN+rVV10's value."}, {"quantity": "energy of the highest saddle, from the reactants apart", "eV": {"r²SCAN+rVV10": -1.67, "HSE06-D3(BJ)": -1.86, "optB88-vdW": -1.48, "rev-vdW-DF2": -1.32, "ωB97M-V": -1.66}, "agreement": "The slab's 5 methods with dispersion agree on the sign, and span 0.54 eV, or 32% of r²SCAN+rVV10's value."}, {"quantity": "reaction energy with all the products on the surface, from the reactants apart", "eV": {"r²SCAN+rVV10": -1.82, "HSE06-D3(BJ)": -2.02, "optB88-vdW": -1.69, "rev-vdW-DF2": -1.51, "ωB97M-V": -1.92}, "agreement": "The slab's 5 methods with dispersion agree on the sign, and span 0.51 eV, or 28% of r²SCAN+rVV10's value."}, {"quantity": "reaction energy with the by-product in the gas, from the reactants apart", "eV": {"r²SCAN+rVV10": -1.5, "HSE06-D3(BJ)": -1.69, "optB88-vdW": -1.37, "rev-vdW-DF2": -1.22, "ωB97M-V": -1.67}, "agreement": "The slab's 5 methods with dispersion agree on the sign, and span 0.47 eV, or 31% of r²SCAN+rVV10's value."}, {"quantity": "desorption energy of the by-product, which includes the surface's relaxation afterwards, with no barrier searched for", "eV": {"r²SCAN+rVV10": 0.32, "HSE06-D3(BJ)": 0.33, "optB88-vdW": 0.32, "rev-vdW-DF2": 0.28, "ωB97M-V": 0.25}, "agreement": "The slab's 5 methods with dispersion agree on the sign, and span 0.08 eV, or 25% of r²SCAN+rVV10's value."}], "states": [{"state": "the path's start", "is": "a minimum", "energy_eV": -2.75, "lengths_Å": {"H104–Cl108": 2.73, "Zr106–O100": 2.15, "O103–H104": 0.96, "H101–O103": 3.65, "Zr106–Cl108": 2.38, "O100–H101": 0.97}, "bonded_neighbours_Å": {"O100": "H101 0.97, Hf71 2.15, Zr106 2.15", "H101": "O100 0.97", "O103": "H104 0.96, Hf55 2.15, Zr106 2.18", "H104": "O103 0.96", "Zr106": "O100 2.15, O103 2.18, Cl108 2.38, Cl109 2.44, Cl110 2.45, Cl107 2.53", "Cl108": "Zr106 2.38"}, "bader_charges_e": {"O100": -1.29, "H101": 0.6, "O103": -1.29, "H104": 0.6, "Zr106": 2.55, "Cl108": -0.64, "sum over the atoms from the gas": -0.13}, "gap_eV": {"r²SCAN+rVV10": 3.69, "HSE06-D3(BJ)": 4.74}, "dipole_e_Å": -0.44, "other_bonds_since_the_reactants": "Hf71–Cl107 and O103–Zr106 formed"}, {"state": "the saddle", "is": "a saddle", "energy_eV": -1.67, "lengths_Å": {"H104–Cl108": 1.65, "Zr106–O100": 2.11, "O103–H104": 1.11, "H101–O103": 3.73, "Zr106–Cl108": 3.47, "O100–H101": 0.97}, "angles_deg": {"O103–H104–Cl108": 165, "Zr106–Cl108–H104": 40, "Cl108–Zr106–O100": 141, "H101–O100–Zr106": 116}, "imaginary_wavenumber_per_cm": 61, "bonded_neighbours_Å": {"O100": "H101 0.97, Zr106 2.11, Hf71 2.15", "H101": "O100 0.97", "O103": "H104 1.11, Zr106 1.99, Hf55 2.14", "H104": "O103 1.11, Cl108 1.65", "Zr106": "O103 1.99, O100 2.11, Cl109 2.34, Cl110 2.47, Cl107 2.47", "Cl108": "H104 1.65"}, "bader_charges_e": {"O100": -1.28, "H101": 0.6, "O103": -1.27, "H104": 0.56, "Zr106": 2.52, "Cl108": -0.68}, "gap_eV": {"r²SCAN+rVV10": 3.67, "HSE06-D3(BJ)": 4.62}, "dipole_e_Å": -0.74, "other_bonds_since_the_reactants": "Hf71–Cl107 formed"}, {"state": "the path's end", "is": "a minimum", "energy_eV": -1.82, "lengths_Å": {"H104–Cl108": 1.32, "Zr106–O100": 2.14, "O103–H104": 1.75, "H101–O103": 3.7, "Zr106–Cl108": 4.17, "O100–H101": 0.96}, "bonded_neighbours_Å": {"O100": "H101 0.96, Hf71 2.13, Zr106 2.14", "H101": "O100 0.96", "O103": "Zr106 1.89, Hf55 2.09", "H104": "Cl108 1.32", "Zr106": "O103 1.89, O100 2.14, Cl109 2.36, Cl110 2.47, Cl107 2.49", "Cl108": "H104 1.32"}, "bader_charges_e": {"O100": -1.3, "H101": 0.6, "O103": -1.24, "H104": 0.38, "Zr106": 2.49, "Cl108": -0.4}, "gap_eV": {"r²SCAN+rVV10": 3.89, "HSE06-D3(BJ)": 4.94}, "dipole_e_Å": -0.5, "other_bonds_since_the_reactants": "Hf71–Cl107 and O103–Zr106 formed"}, {"state": "the surface after the step", "is": "a minimum", "lengths_Å": {"Zr106–O100": 2.16, "H101–O103": 3.63, "O100–H101": 0.96}, "bonded_neighbours_Å": {"O100": "H101 0.96, Hf71 2.12, Zr106 2.16", "H101": "O100 0.96", "O103": "Zr106 1.86, Hf55 2.05", "Zr106": "O103 1.86, O100 2.16, Cl109 2.37, Cl110 2.48, Cl107 2.50"}, "bader_charges_e": {"O100": -1.29, "H101": 0.6, "O103": -1.22, "Zr106": 2.49}, "gap_eV": {"r²SCAN+rVV10": 3.99, "HSE06-D3(BJ)": 5.04}, "band_edges_from_the_vacuum_eV": {"r²SCAN+rVV10": {"highest_filled": -6.97, "lowest_empty": -2.98}, "HSE06-D3(BJ)": {"highest_filled": -7.67, "lowest_empty": -2.62}}, "dipole_e_Å": -0.39, "other_bonds_since_the_reactants": "Hf71–Cl107 and O103–Zr106 formed"}, {"state": "the leaving gas", "is": "a molecule of HCl", "lengths_Å": {"H104–Cl108": 1.28}, "bonded_neighbours_Å": {"H104": "Cl108 1.28", "Cl108": "H104 1.28"}, "bader_charges_e": {"H104": 0.29, "Cl108": -0.29}, "homo_lumo_gap_eV": {"r²SCAN+rVV10": 7.77, "HSE06-D3(BJ)": 8.29}}], "vibrations_at_its_top": {"method": "r²SCAN+rVV10, harmonic, with imaginary wavenumbers written as negative", "moving_atoms": "H3Cl4O2Zr", "zero_point_energy_less_the_reactants_eV": -0.03, "wavenumbers_per_cm": [3735, 3072, 1519, 1167, 1034, 892, 891, 673, 589, 540, 503, 486, 425, 397, 321, 288, 281, 208, 175, 171, 135, 128, 107, 89, 83, 69, 60, 51, 36, -55]}, "positions_Å": {"the saddle": "Hf55 4.14 4.65 16.75; Hf71 7.49 6.63 15.39; O100 6.67 7.71 17.06; H101 6.09 8.46 16.87; O103 4.89 5.39 18.61; H104 5.21 4.60 19.32; Zr106 6.32 6.74 18.90; Cl107 8.16 5.45 17.88; Cl108 6.08 3.57 20.28; Cl109 7.38 7.23 20.93; Cl110 4.73 8.62 19.04", "the surface after the step": "Hf55 4.14 4.69 16.79; Hf71 7.47 6.63 15.39; O100 6.59 7.70 17.00; H101 5.99 8.42 16.78; O103 4.93 5.43 18.54; Zr106 6.21 6.73 18.89; Cl107 8.16 5.50 17.94; Cl109 6.97 6.65 21.14; Cl110 4.81 8.77 19.10"}, "notes_on_the_results": {"doubts": ["A neighbouring proton served, and at the path's end its group hasn't got the reacting group's own in return."]}}, {"sort": "scission of its Zr–Cl bond", "equation": "ZrCl₄ → ZrCl₃* + Cl*", "reacting_bonds": {"where_the_path's_search_began": "with the molecule's Zr brought to an OH bonded to one Hf, and its Cl to a Hf atom bonded to six O", "bonds_to_form": ["Zr106–O100", "Cl108–Hf73"], "bonds_to_break": ["Zr106–Cl108"]}, "outcome": "One saddle was found on the path.", "values": [{"quantity": "barrier, from the bound molecule to the highest saddle", "eV": {"r²SCAN+rVV10": 0.94, "HSE06-D3(BJ)": 0.93, "optB88-vdW": 0.88, "rev-vdW-DF2": 0.9, "ωB97M-V": 0.92}, "agreement": "The slab's 5 methods with dispersion span 0.06 eV, or 6% of r²SCAN+rVV10's value."}, {"quantity": "energy of the highest saddle, from the reactants apart", "eV": {"r²SCAN+rVV10": -1.81, "HSE06-D3(BJ)": -2.0, "optB88-vdW": -1.57, "rev-vdW-DF2": -1.35, "ωB97M-V": -1.93}, "agreement": "The slab's 5 methods with dispersion agree on the sign, and span 0.65 eV, or 36% of r²SCAN+rVV10's value."}, {"quantity": "reaction energy with all the products on the surface, from the reactants apart", "eV": {"r²SCAN+rVV10": -2.29, "HSE06-D3(BJ)": -2.52, "optB88-vdW": -2.07, "rev-vdW-DF2": -1.86, "ωB97M-V": -2.41}, "agreement": "The slab's 5 methods with dispersion agree on the sign, and span 0.66 eV, or 29% of r²SCAN+rVV10's value."}], "states": [{"state": "the saddle", "is": "a saddle", "energy_eV": -1.81, "lengths_Å": {"Zr106–O100": 2.05, "Cl108–Hf73": 2.76, "Zr106–Cl108": 3.6}, "angles_deg": {"Cl108–Zr106–O100": 64, "Zr106–Cl108–Hf73": 109}, "imaginary_wavenumber_per_cm": 71, "bonded_neighbours_Å": {"Hf73": "O59 2.01, O76 2.07, O63 2.09, O77 2.17, O67 2.26, O66 2.27, Cl108 2.76", "O100": "H101 0.98, Zr106 2.05, Hf71 2.18", "Zr106": "O100 2.05, O103 2.06, Cl107 2.35, Cl110 2.41, Cl109 2.50", "Cl108": "Hf73 2.76"}, "bader_charges_e": {"Hf73": 2.69, "O100": -1.3, "Zr106": 2.54, "Cl108": -0.76, "sum over the atoms from the gas": -0.18}, "gap_eV": {"r²SCAN+rVV10": 3.11, "HSE06-D3(BJ)": 4.15}, "dipole_e_Å": -0.13, "other_bonds_since_the_reactants": "Hf71–Cl109 and O103–Zr106 formed"}, {"state": "the path's end", "is": "a minimum", "energy_eV": -2.29, "lengths_Å": {"Zr106–O100": 2.03, "Cl108–Hf73": 2.57, "Zr106–Cl108": 5.88}, "bonded_neighbours_Å": {"Hf73": "O59 2.04, O63 2.05, O76 2.06, O77 2.20, O66 2.22, O67 2.37, Cl108 2.57", "O100": "H101 0.99, Zr106 2.03, Hf71 2.20", "Zr106": "O100 2.03, O103 2.05, Cl107 2.34, Cl110 2.42, Cl109 2.48", "Cl108": "Hf73 2.57"}, "bader_charges_e": {"Hf73": 2.68, "O100": -1.31, "Zr106": 2.53, "Cl108": -0.76, "sum over the atoms from the gas": -0.17}, "gap_eV": {"r²SCAN+rVV10": 3.13, "HSE06-D3(BJ)": 4.14}, "dipole_e_Å": -0.05, "other_bonds_since_the_reactants": "Hf71–Cl109 and O103–Zr106 formed"}]}], "rates": {"about": "Rates are by transition-state theory, from each named method's energies on r²SCAN+rVV10's structures, with a value for each temperature. The spread is the range of the methods' logarithms. rev-vdW-DF2 and optB88-vdW are close kin, so their agreement shows little. Gases are ideal, with their translation, rigid rotation, symmetry number and spin. Calculated vibrations are r²SCAN+rVV10's harmonic ones, of the whole molecule and of the surface's light atoms that it engages. A small imaginary one counts as real, and any under 50 cm⁻¹ is raised to that. Estimated vibrations come from a rule of ours, which turns a gas's rigid motions into soft vibrations and is fitted to calculated ones, so their prefactors are only typical ones. On 919 calculated states, most of them outside that fit, it misses the free energy's thermal part by 12% on average (about 13-fold in a rate at 280 °C), and by far more with bulky ligands, so it's shifted to match a like calculated state where there is one. Every site is taken to cover 0.2 nm², to match the calculated one, to ignore its neighbours and to trap each molecule that strikes it while it's empty. Desorption follows from that by detailed balance. “At once” marks a constant over kT/h, about 10¹³ s⁻¹, where this theory fails and no spread is given. A reaction's rate is how fast an unreacted site is converted for good, if that were its only reaction. A product can fall back until its by-product leaves, or until a further step uses it up, which is assumed to take a second. Only the time that a site spends unreacted is counted, so a rate can exceed that step's. The rate includes the wait for a molecule, so it can't exceed the collisions, and methods that all reach that limit may still differ on the barrier. Tunnelling, other conformers and a weakly bound molecule's free gliding are left out, so the spread isn't the whole error. These are single steps on an ideal face, and not rates of growth.", "celsius": [150, 250, 350, 450], "gas_pressure_Pa": 10, "log10_collisions_with_a_site_per_second": [4.2, 4.2, 4.1, 4.1], "the_whole_molecule": {"vibrations": "calculated", "entropy_of_adsorption_J_per_mol_K_at_250_C_and_1_bar": -210, "desorption": {"log10_prefactor_per_second_at_250_C": 18.9, "arrhenius_activation_energy_eV_at_250_C": {"r²SCAN+rVV10": 2.63, "rev-vdW-DF2": 2.13, "optB88-vdW": 2.33, "HSE06-D3(BJ)": 2.81, "ωB97M-V": 2.73}, "log10_rate_constant_per_second": {"r²SCAN+rVV10": [-12.4, -6.4, -2.3, 0.6], "rev-vdW-DF2": [-6.5, -1.6, 1.7, 4.0], "optB88-vdW": [-8.8, -3.5, 0.1, 2.6], "HSE06-D3(BJ)": [-14.5, -8.1, -3.8, -0.7], "ωB97M-V": [-13.6, -7.4, -3.2, -0.2], "spread": [8.0, 6.5, 5.5, 4.7]}}, "log10_share_of_sites_taken_if_it_did_not_react": {"r²SCAN+rVV10": [0.0, 0.0, 0.0, 0.0], "rev-vdW-DF2": [0.0, 0.0, 0.0, -0.3], "optB88-vdW": [0.0, 0.0, 0.0, 0.0], "HSE06-D3(BJ)": [0.0, 0.0, 0.0, 0.0], "ωB97M-V": [0.0, 0.0, 0.0, 0.0], "spread": [0.0, 0.0, 0.0, 0.3]}}, "reactions": [{"equation": "O–H* + ZrCl₄ → O–ZrCl₃* + HCl", "vibrations": "calculated and estimated", "over_its_transition_state_from_the_bound_molecule": {"log10_prefactor_per_second_at_250_C": 12.9, "arrhenius_activation_energy_eV_at_250_C": {"r²SCAN+rVV10": 0.95, "rev-vdW-DF2": 0.81, "optB88-vdW": 0.85, "HSE06-D3(BJ)": 0.94, "ωB97M-V": 1.07}, "log10_rate_constant_per_second": {"r²SCAN+rVV10": [1.6, 3.7, 5.2, 6.3], "rev-vdW-DF2": [3.3, 5.1, 6.4, 7.3], "optB88-vdW": [2.8, 4.7, 6.0, 7.0], "HSE06-D3(BJ)": [1.7, 3.8, 5.3, 6.4], "ωB97M-V": [0.2, 2.6, 4.3, 5.5], "spread": [3.1, 2.5, 2.1, 1.8]}}, "log10_reverse_rate_constant_per_second": {"r²SCAN+rVV10": [10.9, 11.3, 11.6, 11.8], "rev-vdW-DF2": [10.4, 10.9, 11.3, 11.6], "optB88-vdW": [10.2, 10.7, 11.1, 11.4], "HSE06-D3(BJ)": [10.8, 11.2, 11.5, 11.8], "ωB97M-V": [9.6, 10.3, 10.7, 11.1], "spread": [1.3, 1.0, 0.9, 0.7]}, "desorption_of_its_by_product": "at once", "log10_chance_that_a_colliding_molecule_reacts_before_it_leaves": {"r²SCAN+rVV10": [0.0, 0.0, 0.0, 0.0], "rev-vdW-DF2": [0.0, 0.0, 0.0, 0.0], "optB88-vdW": [0.0, 0.0, 0.0, 0.0], "HSE06-D3(BJ)": [0.0, 0.0, 0.0, 0.0], "ωB97M-V": [0.0, 0.0, 0.0, 0.0], "spread": [0.0, 0.0, 0.0, 0.0]}, "log10_rate_per_site_per_second_if_it_were_the_only_reaction": {"r²SCAN+rVV10": [1.6, 3.6, 4.1, 4.1], "rev-vdW-DF2": [3.2, 4.1, 4.1, 4.1], "optB88-vdW": [2.8, 4.1, 4.1, 4.1], "HSE06-D3(BJ)": [1.7, 3.7, 4.1, 4.1], "ωB97M-V": [0.2, 2.6, 3.9, 4.1], "spread": [3.0, 1.5, 0.2, 0.0]}}, {"equation": "ZrCl₄ → ZrCl₃* + Cl*", "note": "By r²SCAN+rVV10 at 150 °C its product mostly falls back, so its rate rests on the assumed further step, and would be higher if that is quicker.", "vibrations": "calculated", "over_its_transition_state_from_the_bound_molecule": {"log10_prefactor_per_second_at_250_C": 13.4, "log10_rate_constant_per_second": {"r²SCAN+rVV10": [2.5, 4.6, 6.0, 7.0], "rev-vdW-DF2": [3.0, 5.0, 6.3, 7.3], "optB88-vdW": [3.2, 5.2, 6.5, 7.5], "HSE06-D3(BJ)": [2.6, 4.7, 6.1, 7.1], "ωB97M-V": [2.7, 4.7, 6.1, 7.2], "spread": [0.7, 0.6, 0.5, 0.5]}}, "log10_rate_per_site_per_second_if_it_were_the_only_reaction": {"r²SCAN+rVV10": [-4.4, -3.4, -2.8, -2.3], "rev-vdW-DF2": [-3.6, -2.8, -2.2, -2.0], "optB88-vdW": [-3.4, -2.6, -2.1, -1.7], "HSE06-D3(BJ)": [-3.8, -2.9, -2.3, -1.9], "ωB97M-V": [-4.2, -3.2, -2.6, -2.1], "spread": [1.0, 0.8, 0.7, 0.6]}}]}, "notes_on_the_results": {"doubts": ["One of the face's protons moved to, or well towards, another atom under the bound molecule. The binding includes that, and no barrier to it was searched for."]}, "run_times": ["placing of the adsorbate's starts, by geometry alone: 3 s on 4 vCPUs (AMD EPYC).", "relaxations with a learned potential, and not DFT, 2 runs (110 atoms): 3 to 26 s each on one shared H100.", "anneals by molecular dynamics, and relaxations with a learned potential, and not DFT, 3 runs (108 to 110 atoms): 35 to 55 s each on one shared H100.", "search for poses with the learned potential PET-MAD-S 1.6.0 and D3 (110 atoms): 1,009 s on 16 vCPUs (Intel Xeon).", "r²SCAN+rVV10 relaxation, with the learned potential PET-MAD choosing the steps, 11 runs (105 to 110 atoms): 46 to 386 s each on 16 vCPUs (AMD EPYC, Intel Xeon).", "r²SCAN+rVV10 single point, with a search for lower electronic states, 12 runs (105 to 110 atoms): 81 to 433 s each on 16 vCPUs (AMD EPYC, Intel Xeon).", "r²SCAN+rVV10 relaxation of a molecule in the DFT code, with the learned potential PET-MAD choosing the steps, 2 runs (2 to 5 atoms): 23 to 41 s each on 8 vCPUs (AMD EPYC, Intel Xeon).", "r²SCAN+rVV10 single point of a molecule in the DFT code, with a search for lower electronic states, 2 runs (2 to 5 atoms): 25 to 45 s each on 8 vCPUs (AMD EPYC, Intel Xeon).", "search for the step's paths with the learned potential PET-MAD and D3(BJ), 2 runs (110 atoms): 2,486 to 3,135 s each on 16 vCPUs (AMD EPYC, Intel Xeon).", "first guesses at the step's saddles with the learned potential PET-MAD and D3(BJ), 2 runs (110 atoms): 447 to 565 s each on 16 vCPUs (AMD EPYC).", "searches for saddles and their ends with a learned potential, and not DFT, 6 runs (110 atoms): 24 to 324 s each on one shared H100.", "turning groups about their bonds, with no energies, 2 runs: 2 to 3 s each on 4 vCPUs (AMD EPYC).", "checks of the proposed structures with the learned potential PET-MAD and D3(BJ), 2 runs (110 atoms): 376 to 641 s each on 8 vCPUs (AMD EPYC).", "r²SCAN+rVV10 search for saddles and their ends in the DFT code, with the learned potential PET-MAD choosing the steps, 2 runs (110 atoms): 622 to 2,568 s each on 32 vCPUs (AMD EPYC, Intel Xeon).", "rev-vdW-DF2 single point of a molecule in the DFT code, with a search for lower electronic states, 2 runs (2 to 5 atoms): 23 to 40 s each on 8 vCPUs (AMD EPYC, Intel Xeon).", "optB88-vdW single point of a molecule in the DFT code, with a search for lower electronic states, 2 runs (2 to 5 atoms): 14 to 39 s each on 8 vCPUs (AMD EPYC, Intel Xeon).", "HSE06-D3(BJ) single point of a molecule in the DFT code, with a search for lower electronic states, 2 runs (2 to 5 atoms): 26 to 36 s each on 8 vCPUs (AMD EPYC, Intel Xeon).", "ωB97M-V single point of a molecule in the DFT code, with a search for lower electronic states, 2 runs (2 to 5 atoms): 46 to 118 s each on 8 vCPUs (AMD EPYC, Intel Xeon).", "rev-vdW-DF2 single point, with a search for lower electronic states, 2 runs (105 to 110 atoms): 45 to 46 s each on 16 vCPUs (AMD EPYC).", "optB88-vdW single point, with a search for lower electronic states, 2 runs (105 to 110 atoms): 53 to 179 s each on 16 vCPUs (AMD EPYC, Intel Xeon).", "HSE06-D3(BJ) single point, with a search for lower electronic states (105 atoms): 22 s on one H200.", "ωB97M-V single point, with a search for lower electronic states (105 atoms): 43 s on one H200.", "rev-vdW-DF2 single points on 3 structures in the DFT code, with a search for lower electronic states (110 atoms): 129 s on 16 vCPUs (AMD EPYC).", "optB88-vdW single points on 3 structures in the DFT code, with a search for lower electronic states (110 atoms): 654 s on 16 vCPUs (Intel Xeon).", "HSE06-D3(BJ) single points on 3 structures in the DFT code, with a search for lower electronic states (110 atoms): 3,711 s on 16 vCPUs (Intel Xeon).", "ωB97M-V single points on 3 structures in the DFT code, with a search for lower electronic states (110 atoms): 7,346 s on 16 vCPUs (Intel Xeon).", "rev-vdW-DF2 single points on 4 structures in the DFT code, with a search for lower electronic states (110 atoms): 248 s on 16 vCPUs (AMD EPYC).", "optB88-vdW single points on 4 structures in the DFT code, with a search for lower electronic states (110 atoms): 266 s on 16 vCPUs (AMD EPYC).", "HSE06-D3(BJ) single points on 4 structures in the DFT code, with a search for lower electronic states (110 atoms): 1,979 s on 16 vCPUs (AMD EPYC).", "ωB97M-V single points on 4 structures in the DFT code, with a search for lower electronic states (110 atoms): 12,545 s on 16 vCPUs (Intel Xeon).", "r²SCAN+rVV10 force constants by finite differences in the DFT code, 8 runs (105 to 110 atoms): 387 to 2,454 s each on 16 vCPUs (AMD EPYC, Intel Xeon).", "r²SCAN+rVV10 force constants by finite differences in the DFT code (5 atoms): 136 s on 8 vCPUs (AMD EPYC).", "HSE06-D3(BJ) single point, with a search for lower electronic states (110 atoms): 1,887 s on 16 vCPUs (Intel Xeon).", "ωB97M-V single point, with a search for lower electronic states (110 atoms): 5,294 s on 16 vCPUs (Intel Xeon)."]}